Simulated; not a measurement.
{"formula": "Cs2Cu(SeO4)2", "space_group": "P-1", "property": "orbital make-up of the electronic states", "method": {"name": "r²SCAN+U (U = 3 eV on Cu), with Löwdin's projections of the states", "program": "our DFT code", "known_error": "In our tests on eleven compounds of Cr to Ni, VASP's U, which acts on other orbitals than our DFT code's, gave the d states 1 to 9 points more of the valence edge, in one made the lowest empty state another band's, and moved the d states' centre up by up to 0.4 eV and the anion's p down by up to 0.6 in the five where those were compared, while another choice of orbitals often changes a share by 10 to 60% of itself."}, "notes": ["Our DFT code projects the states on free atoms' orbitals, made orthogonal by Löwdin's method, and our own script averages over energy, so counts and shares are approximate.", "A shell's centre is the mean energy of the middle 80% of its filled states, over all its element's atoms, and its marks are the means around their 10% and 90% points. Its count includes its share of the bonds, so a formally empty shell has one too.", "What a shell has below the lowest energy that is counted, as in the 2s bands of N, O and F, is left out, so its count can be short.", "Energies are from the valence-band top, and states are counted down to −12 eV, or −17 for Cs 5p. A shell may have gaps between its marks, so its centre is a mean and needn't be a level. Weight in a distant band can pull a mark far out, and the centre too.", "The U lowers the filled states of the shell that it acts on and raises the empty ones, so these figures depend on its size.", "The shares of the highest filled and the lowest empty state are means over any states that are degenerate with them. Those within 0.3 eV can differ, since a flatter band nearby can outweigh that state.", "The rest of the states lies in shells that aren't named, such as most elements' outer s, or in no orbital, as between the atoms. Most metals' empty p shells aren't projected on, so their neighbours' counts and shares take in part of that weight.", "The empty d shell of Cs isn't projected on, so the other atoms' shares take in part of that weight.", "These states are calculated without spin–orbit coupling, which would split Cs 5p and Se 4p.", "The remaining notes are on the crystal's structure and ground state.", "In our tests on ten oxides and oxychlorides of divalent Cu, the gap in r²SCAN with a U missed measured ones by 0.4 eV on average, and was from 1.0 too narrow to 0.4 too wide.", "r²SCAN+U can choose the wrong magnetic order, or give one to a crystal that really has none."], "caution": "The crystal's structure or ground state is in some doubt; see the notes after the results.", "values": {"filled_shells": {"Cs 5p": {"electrons_per_atom": 6.0, "centre_eV": -5.87, "lower_mark_eV": -6.2, "upper_mark_eV": -4.9}, "Cu 3d": {"electrons_per_atom": 9.2, "centre_eV": -3.24, "lower_mark_eV": -5.3, "upper_mark_eV": -1.5}, "Se 4p": {"electrons_per_atom": 1.4, "centre_eV": -5.36, "lower_mark_eV": -6.4, "upper_mark_eV": -3.1}, "O 2p": {"electrons_per_atom": 4.9, "centre_eV": -2.32, "lower_mark_eV": -6.2, "upper_mark_eV": -0.6}}, "shares_within_0.3_eV_of_the_valence_band_top_percent": {"O 2p": 81, "Cu 3d": 16, "the rest": 3}, "shares_within_0.3_eV_of_the_conduction_band_bottom_percent": {"Cu 3d": 64, "O 2p": 28, "Se 4p": 1, "the rest": 6}, "shares_of_the_highest_filled_state_percent": {"O 2p": 81, "Cu 3d": 16, "the rest": 3}, "shares_of_the_lowest_empty_state_percent": {"Cu 3d": 64, "O 2p": 28, "Se 4p": 1, "the rest": 7}}, "structure": {"cell": {"a": 4.994, "b": 7.964, "c": 7.775, "alpha": 73.24, "beta": 77.82, "gamma": 68.99}, "sites": [["Cs", "2i", 0.3542, 0.3275, 0.2943], ["Cu", "1a", 0, 0, 0], ["Se", "2i", 0.4115, 0.2242, 0.8096], ["O", "2i", 0.2034, 0.1658, 1.0018], ["O", "2i", 0.2666, 0.4395, 0.7088], ["O", "2i", 0.2848, 0.7828, 0.1239], ["O", "2i", 0.463, 0.0846, 0.6803]], "relaxed_in": "r²SCAN+U (U = 3 eV on Cu)", "starting_structure": "a guess, made by putting other elements into another crystal's structure, and relaxing or resizing it with learned potentials"}, "ground_state": {"method": "r²SCAN+U", "program": "our DFT code", "energy_above_hull_meV_per_atom": 0, "magnetic_order": "antiferromagnetic"}, "notes_on_the_results": {"notes": ["The highest energy at which Cs 5p holds most of the states is −5.78 eV, with no empty range between that and the next filled states.", "The remaining notes are on the crystal's structure and ground state.", "The electrons with a U may settle in several states, and this is the lowest that a search found in this cell."]}, "run_times": {"this_property": ["Our DFT code, r²SCAN+U single point with density of states (26 atoms, 48 k-points, 384-point k-mesh for the density of states, spin-polarised): 2.8 min on 16 vCPUs (AMD EPYC)."]}}